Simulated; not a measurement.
{"formula": "La8RuAg2C", "space_group": "P-1", "property": "electric field gradients and quadrupole couplings", "method": {"name": "r²SCAN", "program": "dft", "known_error": "These runs use the DFT code's usual PAW data, as the ground state did."}, "notes": ["The gradients are for atoms at rest. Vzz is the tensor's principal value of largest size. A coupling is the size of eQVzz/h, for the isotope's tabulated quadrupole moment Q (Stone, IAEA, INDC(NDS)-0833, 2021). A site's number counts its element's sites in the structure's order.", "The gradients are those of the magnetic state, whose order, uneven filling of the orbitals or slight distortion can give a site a gradient or an asymmetry that the structure's symmetry forbids. Where it makes a site's atoms differ, the largest is given. An NQR line leaves out the hyperfine field of that order, which would split it.", "The remaining notes are on the crystal's structure and ground state.", "r²SCAN can give a metal moments that are too large, or that the real one lacks, and can choose the wrong order."], "caution": "Some of these results are doubtful; see the notes after them.", "values": {"sites": {"La1": {"Vzz_1e21_V_per_m2": -21.7, "asymmetry": 0.31, "Vzz_axis": "towards a neighbouring C", "isotope": "139La", "quadrupole_coupling_size_MHz": 108, "highest_NQR_line_MHz": 22.9}, "La2": {"Vzz_1e21_V_per_m2": 8.94, "asymmetry": 0.39, "Vzz_axis": "at 67° to its shortest bond (to Ru)", "isotope": "139La", "quadrupole_coupling_size_MHz": 44.5, "highest_NQR_line_MHz": 9.39}, "La3": {"Vzz_1e21_V_per_m2": -15.0, "asymmetry": 0.41, "Vzz_axis": "towards a neighbouring C", "isotope": "139La", "quadrupole_coupling_size_MHz": 74.5, "highest_NQR_line_MHz": 15.7}, "La4": {"Vzz_1e21_V_per_m2": -15.1, "asymmetry": 0.38, "Vzz_axis": "towards a neighbouring C", "isotope": "139La", "quadrupole_coupling_size_MHz": 75.0, "highest_NQR_line_MHz": 15.8}, "Ru": {"Vzz_1e21_V_per_m2": -3.75, "asymmetry": 0.56, "isotope": "101Ru", "quadrupole_coupling_size_MHz": 41.7, "highest_NQR_line_MHz": 11.9}, "Ag": {"Vzz_1e21_V_per_m2": -4.38, "asymmetry": 0.42}, "C": {"Vzz_1e21_V_per_m2": 0.36, "asymmetry": 0.03}}}, "structure": {"cell": {"a": 6.918, "b": 7.432, "c": 7.843, "alpha": 105.42, "beta": 106.38, "gamma": 92.46}, "sites": [["La", "2i", 0.1748, 0.6926, 0.4704], ["La", "2i", 0.1809, 0.6624, 0.9575], ["La", "2i", 0.253, 0.1491, 0.8375], ["La", "2i", 0.2523, 0.1518, 0.3603], ["Ru", "1a", 0, 0, 0], ["Ag", "2i", 0.4994, 0.4999, 0.259], ["C", "1b", 0, 0, 0.5]], "relaxed_in": "r²SCAN", "starting_structure": "a calculated one from the Alexandria database"}, "ground_state": {"method": "r²SCAN", "program": "dft", "energy_above_hull_meV_per_atom": 53, "magnetic_order": "ferromagnetic", "kind_of_order_is_decided_in_this_method": false}, "notes_on_the_results": {"notes": ["At Ru, Ag and C, a coarser mesh of k-points may change the gradient by up to a quarter, or by 0.04 × 10²¹ V/m² where it is small."]}, "run_times": {"this_property": ["r²SCAN single point with electric field gradients (12 atoms, 560 k-points, spin-polarised): 9.1 min on 16 vCPUs (Intel Xeon).", "r²SCAN single point with electric field gradients on a coarser k-mesh as a check (12 atoms, 245 k-points, spin-polarised): 6.4 min on 16 vCPUs (Intel Xeon).", "Together these used 4.1 vCPU-hours."]}}